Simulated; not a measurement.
{"material": "amorphous SiO₂/largely crystalline HfO₂ with an oxide layer of 50% La and 50% Pm", "family": "dipole layers between amorphous silica and largely crystalline hafnia", "design": {"dopant": "La", "codopant": "Pm", "share": 50}, "added_cations_1e14_per_cm2": {"La": 3.63, "Pm": 3.63}, "method": "Learned potentials made this structure. NEP89 quenched the two films, and PET-MAD relaxed them, and then, with every mass set to 25 u, melted the middle of the stack at 5000 K, held it at 3200 K for 4.5 ps, cooled it to 1400 K in 9 ps and then to 100 K, and relaxed it. r²SCAN in our DFT code at 500 eV (PAW, Γ point, dipole correction) then relaxed it for up to 12 steps, towards 0.12 eV/Å. Atoms tagged 0 stayed where the potentials put them, and those tagged 2 moved as one body. The undoped stacks' and crystalline oxides' values were calculated beforehand in our DFT code, with the same PAW files. A threshold shift is the vacuum step of a blank, which is the same stack with a layer of HfO₂, less this stack's. The learned potential is poor for open 4f shells, so it melted La in place of Pm, and only the DFT relaxation tells the two apart. There Pm is trivalent, with its 4f electrons held in the core, so their levels are left out of the gap.", "check_against_measurements": "This method missed its check: for six elements, differences between mean shifts were 0.32 V off, where 0.25 was allowed and predicting no change gives 0.44. That supports a large change's direction, and not its size. The other quantities are unchecked. No measured shift was compared for Pm.", "limits": "There is no silicon channel, gate metal or fixed charge, and the layer was put at the interface by hand. The potentials have no explicit long-range electrostatics. PET-MAD's energies favour large dipoles more than r²SCAN's do, so it probably exaggerates differences between layers. The slab's free faces can set its gap. The melt's height is fixed by an assumed volume for each oxide, which the added thickness mostly repeats.", "note": "This is one small glass. Its step scatters from glass to glass by 0.6 to 1.2 V, depending on the layer, so only the mean of many is a prediction. A state's shares are as our DFT code divides it among the atoms, and another division would give other shares.", "caution": "Some of these results are doubtful; see the notes after them.", "zero_of_the_shifts": "The blank only adds HfO₂ to HfO₂, which should shift nothing, yet its vacuum step lies 0.26 ± 0.05 V from that of the stack with no layer, for an unknown cause. So the zero of these shifts is unsure by about that much, and those from the blank were mostly more negative than the measured ones.", "threshold_shift_of_all_cells_V": {"mean": -0.675, "standard_error": 0.064, "cells": 128, "mean_from_the_stack_with_no_layer": -0.411}, "r2SCAN": {"vacuum_step_hafnia_less_silica_eV": -1.959, "slab_gap_eV": 3.412, "highest_filled_state_shares": {"O": 0.95, "Si": 0.04, "Hf": 0.0, "Pm": 0.01, "La": 0.0}, "lowest_empty_state_shares": {"O": 0.41, "Si": 0.0, "Hf": 0.57, "Pm": 0.0, "La": 0.02}, "threshold_shift_V": 0.319, "largest_force_left_eV_per_angstrom": 0.066, "dopants": {"La": {"effective_coordination_number": 5.88, "oxygen_bond_angstrom": 2.47, "share_of_its_oxygens_on_Si": 0.4, "share_of_its_oxygens_on_Hf": 0.64}, "Pm": {"effective_coordination_number": 5.23, "oxygen_bond_angstrom": 2.35, "share_of_its_oxygens_on_Si": 0.68, "share_of_its_oxygens_on_Hf": 0.27}}, "Si_O_Si_bridges": 41, "oxygens_on_one_Si": 14, "O_O_bonds": 0}, "HSE06_on_that_structure": {"vacuum_step_hafnia_less_silica_eV": -2.133, "slab_gap_eV": 4.427}, "structure_from_the_learned_potentials": {"cell_angstrom": [10.5, 10.5, 29.0], "elements": "O O Si O Si O Si O O O O Si O Si O O Si O O O O O O Si O O O O Si O O O Si Si Si O O Si O O Si O Si O O Si Si O O Si O Si Si O Si Si O O O O O O O O O O O Si O O Si Si O O Hf Hf O O O Hf Hf O O O O Hf Hf O Hf O Hf Hf O O O O O O O Hf Hf O O O O O O O O O Hf Hf O O O Hf Hf O O Hf O Hf O O O O Hf O Hf Hf O Hf Hf O O O O O Hf O Hf O O O Pm O La Pm O O O O O La La O O Pm O O O La Pm O", "tags": "00001100111011010101000000110000100001011011001110101111010001100100101011122122111212212221211121221111211112211212122221222111222112221212122111111111111111111111", "positions_angstrom": [[2.664, 7.051, 7.249], [5.564, 3.476, 7.721], [6.219, 0.589, 6.751], [2.446, 10.055, 8.661], [5.388, 2.466, 11.095], [6.659, 2.442, 10.098], [6.163, 3.412, 6.22], [1.375, 8.033, 5.217], [4.093, 9.484, 13.036], [6.685, 6.714, 9.801], [2.677, 9.359, 15.223], [8.824, 4.387, 7.038], [5.198, 6.357, 11.964], [10.026, 2.843, 10.954], [7.292, 1.156, 7.863], [2.274, 3.191, 13.964], [5.41, 6.345, 5.727], [4.089, 6.975, 9.641], [6.736, 7.254, 5.418], [9.157, 9.777, 12.302], [0.376, 8.959, 7.468], [8.032, 5.595, 7.718], [9.531, 3.603, 8.279], [0.558, 3.048, 8.301], [3.46, 4.846, 8.299], [6.916, 9.828, 6.016], [5.602, 3.227, 12.484], [9.24, 4.166, 11.403], [0.179, 8.973, 5.87], [4.008, 6.889, 5.033], [3.392, 2.081, 8.321], [5.607, 4.732, 5.403], [0.783, 3.659, 13.525], [7.649, 8.38, 6.208], [3.836, 6.4, 8.176], [9.908, 4.815, 5.898], [5.872, 1.86, 5.754], [3.865, 8.57, 14.436], [5.21, 6.528, 7.325], [0.296, 9.7, 10.169], [7.929, 0.276, 12.09], [7.77, 8.082, 7.819], [5.378, 7.188, 10.616], [9.278, 6.85, 9.648], [9.162, 8.438, 5.571], [3.307, 0.58, 7.698], [7.95, 6.815, 8.8], [9.992, 3.424, 14.547], [7.473, 0.088, 10.489], [0.934, 4.253, 5.792], [0.947, 5.23, 13.122], [4.21, 3.451, 8.585], [7.692, 1.351, 9.481], [4.749, 0.935, 11.44], [1.168, 9.025, 8.916], [5.269, 9.938, 11.988], [0.987, 2.714, 5.171], [4.345, 3.377, 10.226], [1.383, 4.032, 7.322], [1.86, 5.415, 5.159], [4.829, 0.07, 7.447], [0.848, 3.192, 9.898], [8.171, 1.768, 12.607], [2.594, 0.757, 6.244], [7.766, 3.491, 6.239], [0.492, 2.499, 12.285], [0.278, 0.039, 5.363], [2.464, 6.873, 5.629], [5.396, 8.81, 10.874], [0.528, 1.597, 7.552], [0.064, 9.224, 11.713], [1.073, 1.298, 6.022], [5.256, 7.03, 20.305], [7.865, 5.481, 17.851], [8.683, 5.482, 19.808], [2.567, 8.699, 23.547], [1.097, 8.702, 22.153], [5.842, 4.958, 14.71], [9.067, 8.71, 21.946], [2.569, 1.697, 23.546], [9.454, 8.782, 19.824], [10.401, 10.487, 20.385], [7.898, 7.401, 19.773], [1.421, 10.45, 23.967], [0.47, 3.439, 16.892], [2.568, 5.195, 23.544], [10.485, 3.448, 22.431], [7.843, 3.428, 19.616], [7.822, 5.201, 23.531], [3.866, 6.948, 23.916], [5.231, 6.95, 22.441], [1.266, 2.989, 18.708], [3.865, 10.448, 23.922], [10.402, 3.088, 20.303], [0.49, 8.528, 18.539], [10.162, 5.082, 18.598], [9.068, 1.7, 21.949], [5.838, 1.813, 17.979], [1.1, 5.198, 22.148], [5.229, 10.449, 22.443], [4.099, 5.437, 19.612], [3.056, 2.426, 17.665], [7.917, 10.158, 19.612], [2.245, 1.407, 19.725], [3.814, 8.703, 21.961], [10.012, 1.496, 18.158], [10.341, 6.864, 20.32], [2.226, 4.734, 19.121], [4.851, 3.479, 20.122], [6.343, 8.7, 22.147], [5.232, 3.448, 22.44], [6.675, 3.616, 17.99], [2.913, 7.165, 19.086], [6.345, 1.698, 22.154], [4.249, 1.066, 15.19], [10.486, 6.95, 22.429], [1.108, 6.554, 18.485], [9.118, 6.953, 23.899], [6.675, 10.447, 23.965], [7.82, 8.701, 23.532], [9.071, 5.201, 21.946], [6.27, 8.749, 19.617], [1.421, 3.45, 23.967], [9.116, 10.452, 23.909], [3.817, 1.696, 21.96], [3.646, 10.313, 18.019], [9.812, 1.798, 16.114], [5.042, 10.366, 20.255], [7.823, 1.698, 23.536], [10.483, 10.452, 22.434], [3.865, 3.445, 23.916], [4.205, 1.654, 19.351], [9.015, 1.602, 19.849], [6.345, 5.201, 22.146], [6.676, 3.453, 23.962], [1.424, 6.947, 23.962], [1.052, 0.97, 15.548], [9.116, 3.451, 23.902], [9.525, 4.914, 16.556], [3.817, 5.195, 21.96], [2.854, 0.778, 16.481], [1.099, 1.7, 22.151], [6.677, 6.951, 23.96], [8.554, 5.925, 15.135], [0.5, 5.944, 10.575], [5.3, 8.462, 15.148], [6.429, 6.594, 16.154], [2.501, 0.928, 13.312], [8.353, 0.54, 15.788], [1.544, 7.598, 9.503], [6.609, 10.162, 12.875], [0.096, 7.64, 12.1], [5.242, 5.09, 17.983], [0.864, 7.462, 14.313], [7.738, 3.928, 13.424], [8.12, 3.268, 16.547], [1.176, 9.766, 12.76], [4.072, 4.959, 13.334], [9.213, 1.788, 9.988], [0.628, 6.36, 16.531], [3.175, 7.128, 14.095], [2.466, 9.448, 19.826], [6.24, 0.056, 16.197], [6.271, 8.65, 17.718]]}, "structure_after_r2SCAN": {"cell_angstrom": [10.5, 10.5, 29.0], "elements": "O O Si O Si O Si O O O O Si O Si O O Si O O O O O O Si O O O O Si O O O Si Si Si O O Si O O Si O Si O O Si Si O O Si O Si Si O Si Si O O O O O O O O O O O Si O O Si Si O O Hf Hf O O O Hf Hf O O O O Hf Hf O Hf O Hf Hf O O O O O O O Hf Hf O O O O O O O O O Hf Hf O O O Hf Hf O O Hf O Hf O O O O Hf O Hf Hf O Hf Hf O O O O O Hf O Hf O O O Pm O La Pm O O O O O La La O O Pm O O O La Pm O", "tags": "00001100111011010101000000110000100001011011001110101111010001100100101011122122111212212221211121221111211112211212122221222111222112221212122111111111111111111111", "positions_angstrom": [[2.664, 7.051, 7.249], [5.564, 3.476, 7.721], [6.219, 0.589, 6.751], [2.446, 10.055, 8.661], [5.49, 2.474, 11.045], [6.774, 2.462, 10.068], [6.163, 3.412, 6.22], [1.375, 8.033, 5.217], [4.192, 9.423, 12.838], [6.774, 6.636, 9.801], [2.908, 9.232, 15.072], [8.824, 4.387, 7.038], [5.286, 6.307, 11.908], [10.143, 2.761, 10.894], [7.292, 1.156, 7.863], [2.651, 3.112, 13.554], [5.41, 6.345, 5.727], [4.164, 7.0, 9.618], [6.736, 7.254, 5.418], [9.234, 9.703, 12.279], [0.376, 8.959, 7.468], [8.032, 5.595, 7.718], [9.531, 3.603, 8.279], [0.558, 3.048, 8.301], [3.46, 4.846, 8.299], [6.916, 9.828, 6.016], [5.764, 3.212, 12.428], [9.442, 4.126, 11.348], [0.179, 8.973, 5.87], [4.008, 6.889, 5.033], [3.392, 2.081, 8.321], [5.607, 4.732, 5.403], [1.156, 3.614, 13.183], [7.649, 8.38, 6.208], [3.836, 6.4, 8.176], [9.908, 4.815, 5.898], [5.872, 1.86, 5.754], [4.085, 8.48, 14.235], [5.21, 6.528, 7.325], [0.259, 9.658, 10.094], [8.076, 0.273, 12.049], [7.77, 8.082, 7.819], [5.469, 7.153, 10.578], [9.369, 6.835, 9.557], [9.162, 8.438, 5.571], [3.307, 0.58, 7.698], [8.007, 6.811, 8.782], [10.39, 3.496, 14.241], [7.56, 0.096, 10.471], [0.934, 4.253, 5.792], [1.363, 5.146, 12.686], [4.21, 3.451, 8.585], [7.771, 1.345, 9.443], [4.859, 0.923, 11.344], [1.191, 8.995, 8.891], [5.422, 9.935, 11.886], [0.987, 2.714, 5.171], [4.405, 3.362, 10.215], [1.383, 4.032, 7.322], [1.86, 5.415, 5.159], [4.829, 0.07, 7.447], [0.93, 3.23, 9.853], [8.432, 1.756, 12.514], [2.594, 0.757, 6.244], [7.766, 3.491, 6.239], [0.711, 2.34, 12.115], [0.278, 0.039, 5.363], [2.464, 6.873, 5.629], [5.618, 8.775, 10.816], [0.528, 1.597, 7.552], [0.097, 9.12, 11.616], [1.073, 1.298, 6.022], [5.856, 6.977, 19.776], [8.358, 5.394, 17.401], [9.215, 5.415, 19.3], [3.183, 8.639, 23.006], [1.712, 8.642, 21.612], [6.197, 4.955, 14.556], [9.683, 8.65, 21.405], [3.185, 1.637, 23.005], [10.056, 8.743, 19.277], [11.012, 10.416, 19.856], [8.496, 7.367, 19.223], [2.037, 10.39, 23.426], [0.936, 3.33, 16.461], [3.184, 5.135, 23.003], [11.101, 3.388, 21.89], [8.385, 3.345, 19.096], [8.438, 5.141, 22.99], [4.482, 6.888, 23.376], [5.847, 6.89, 21.9], [1.82, 2.933, 18.193], [4.481, 10.388, 23.381], [10.978, 3.014, 19.784], [1.091, 8.465, 17.996], [10.693, 5.013, 18.133], [9.684, 1.64, 21.408], [6.341, 1.768, 17.378], [1.716, 5.138, 21.607], [5.845, 10.389, 21.903], [4.645, 5.401, 19.108], [3.562, 2.378, 17.144], [8.499, 10.124, 19.17], [2.82, 1.297, 19.185], [4.429, 8.643, 21.42], [10.524, 1.359, 17.649], [10.934, 6.831, 19.796], [2.774, 4.677, 18.621], [5.475, 3.422, 19.544], [6.959, 8.641, 21.607], [5.848, 3.388, 21.9], [7.133, 3.594, 17.508], [3.479, 7.101, 18.581], [6.961, 1.638, 21.613], [4.49, 0.953, 14.699], [11.102, 6.89, 21.889], [1.658, 6.468, 18.016], [9.734, 6.893, 23.358], [7.291, 10.387, 23.425], [8.436, 8.641, 22.992], [9.687, 5.142, 21.405], [6.882, 8.725, 19.119], [2.037, 3.39, 23.427], [9.732, 10.392, 23.368], [4.433, 1.636, 21.419], [4.273, 10.297, 17.478], [10.155, 1.695, 15.66], [5.632, 10.321, 19.728], [8.439, 1.638, 22.996], [11.099, 10.392, 21.893], [4.481, 3.385, 23.376], [4.772, 1.583, 18.779], [9.551, 1.55, 19.331], [6.961, 5.141, 21.606], [7.292, 3.393, 23.421], [2.039, 6.887, 23.421], [1.416, 0.95, 15.006], [9.732, 3.391, 23.361], [10.02, 4.827, 16.101], [4.433, 5.136, 21.42], [3.189, 0.682, 16.033], [1.715, 1.641, 21.611], [7.293, 6.891, 23.42], [9.06, 5.972, 14.759], [0.561, 5.909, 10.467], [5.558, 8.45, 14.87], [6.948, 6.676, 15.776], [2.644, 0.825, 12.95], [8.716, 0.409, 15.428], [1.62, 7.591, 9.497], [6.715, 10.24, 12.849], [0.058, 7.53, 11.966], [5.739, 5.106, 17.484], [1.103, 7.432, 14.042], [7.967, 3.961, 13.262], [8.561, 3.208, 16.051], [1.3, 9.59, 12.596], [4.324, 4.899, 13.297], [9.319, 1.747, 9.905], [1.126, 6.23, 16.096], [3.443, 7.016, 13.946], [3.071, 9.371, 19.28], [6.526, 0.014, 15.706], [6.86, 8.725, 17.227]]}, "notes_on_the_results": {"known_limit": "Where our DFT code holds a lanthanide's 4f shell in the core, it uses pslibrary's PAW files with an added f projector. That projector was set by agreement with VASP, so a repeat in VASP isn't wholly independent. "}, "run_times": ["melt and quench of 2 cells with the learned potential PET-MAD, 64 runs (164 atoms): 2,078 to 4,706 s each on 4 vCPUs (AMD EPYC, Intel Xeon).", "r²SCAN relaxation in our DFT code, 128 runs (164 atoms): 149 to 1,070 s each on 16 vCPUs (AMD EPYC, Intel Xeon).", "HSE06 single point in our DFT code, 4 runs (164 atoms): 526 to 915 s each on 16 vCPUs (AMD EPYC, Intel Xeon)."]}